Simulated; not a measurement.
{"formula": "Ca3Al2Si4", "space_group": "C2/m", "property": "optical response and colour of a metal", "method": {"name": "r²SCAN", "program": "dft", "known_error": "In our tests on 21 metals, its reflectance near 633 nm missed the measured one by 4 percentage points in the median, but by 19 to 28 in copper, TiN and AuAl₂, and in an earlier test by 38 in VN."}, "notes": ["The spectrum is that of independent particles, without local fields or spin–orbit coupling. The free electrons' damping isn't calculated, but taken as 0.1 eV. The transitions between bands are smeared by 0.1 eV, and their lifetimes, which would smooth peaks and dips, are left out.", "A reflectance is a flat surface's at normal incidence, and the colour is that of its mirror reflection in daylight. They and ε are means over polarisations. The film is free-standing and has that mean ε, and the sunlight is AM1.5G. The sphere is far smaller than the wavelength, and a value for a range is a mean over photon energy."], "values": {"unscreened_plasma_energy_of_free_electrons_eV": null, "polarisation_of_plasmon_and_onset": "none, as they are those of the mean ε", "lowest_plasmon_eV": null, "interband_onset_eV": null, "reflectance_percent": {"450 nm": 49, "550 nm": 49, "633 nm": 50, "650 nm": 49}, "permittivity_at_633_nm": {"ε1": 12, "ε2": 21}, "interband_ε2": {"0.5 eV": 12, "0.75 eV": 10, "1 eV": 7.7, "1.25 eV": 12, "1.5 eV": 23, "2 eV": 21, "3 eV": 21, "5 eV": 7.2}, "colour_CIELAB": {"L*": 76, "a*": 0, "b*": 0, "C*": 0}, "sunlight_absorbed_by_an_opaque_piece_percent": 52, "daylight_through_a_10_nm_film_percent": 22, "width_of_hyperbolic_range_eV": 0.0, "absorption_of_a_small_sphere_in_water_um2_per_um3": {"400 to 700 nm": 9.5, "700 to 1350 nm": 2.5}, "mean_interband_ε2_from_800_to_2500_nm": 12}, "structure": {"cell": {"a": 12.04, "b": 4.01, "c": 8.476, "beta": 110.38}, "sites": [["Ca", "2a", 0, 0, 0], ["Ca", "4i", 0.3949, 0, 0.3114], ["Al", "4i", 0.2961, 0, 0.6499], ["Si", "4i", 0.0998, 0, 0.3919], ["Si", "4i", 0.2832, 0, 0.9447]], "relaxed_in": "r²SCAN", "starting_structure": "a calculated one, made by putting other elements into a structure from the Materials Project or the Crystallography Open Database and relaxing it with the learned potential PET-OMat"}, "ground_state": {"method": "r²SCAN", "program": "dft", "energy_above_hull_meV_per_atom": 27, "magnetic_order": "none"}, "notes_on_the_results": {"notes": ["In this method it is a semimetal, whose few free carriers depend on how the Fermi level is smeared. Their plasma energy comes out about 1.1 eV (1.5 along b, 1.0 at 21° from a and 0.5 at 42° from c), which is too rough to count as a value, and the plasmon gets none either.", "Up to 8 eV, the mean ε₂ of the transitions between bands has local peaks of 22 at 1.6 eV and 22 at 3.2 eV. It is already over 1 at 0.3 eV, the lowest energy that is looked at, so no onset is given.", "At 633 nm, by axis, ε is 5.1 + 32i at 4° from c, 15 + 14i along b and 16 + 17i nearly perpendicular to the bc plane. Depending on the polarisation, the reflectance runs from 43 to 59%, a contrast of 16 points.", "The absorption of a small sphere of it in water has no strong, clear peak between 0.5 and 5 eV, but rises to 67 μm² per μm³ by 5 eV. The sphere's plasmon needs ε₁ near −3.5 and a small ε₂.", "From 3.23 eV to 3.63 eV, ε₁ is negative for one polarisation and positive for another, and that is the widest of several such stretches. But to count as hyperbolic it has to be larger in size than ε₂ in both, and no such range is 0.05 eV wide. Within that stretch it comes nearest at 3.38 eV, where ε is −4.0 + 26i along b and 3.4 + 20i at 41° from c."]}, "run_times": {"this_property": ["r²SCAN single point with independent-particle optics (9 atoms, 200 k-points, 100-point k-mesh for the optics, 97 bands, k·p interpolation between the k-points): 59 s on 4 vCPUs (AMD EPYC)."]}}